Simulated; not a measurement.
{"formula": "Sc(TeO3)F", "space_group": "Pnna", "property": "point defect", "of": {"defect": "F vacancy"}, "method": {"name": "r²SCAN supercell at one k-point, searched from several starting structures in PBEsol, corrected for its size, and set against HSE06's band edges", "program": "VASP 6.6.1, with our DFT code for the band edges and the permittivity, and pydefect 0.10.1 for the correction", "known_error": "Seven anion vacancies' levels were 0.6 eV from measured ones on average; formation energies were 0.5 eV off for Schottky and Frenkel pairs, nearly all in halides, and a like calculation of neutral oxygen vacancies was 0.8 eV off."}, "notes": ["Charges from +1 to −1 were calculated, in a supercell of 192 atoms whose images lie 11.6 Å apart. There, at one mean-value k-point, away from Γ, VASP relaxed seven defect structures with PBEsol, and then, with r²SCAN, the best at each charge that the defect held. A relaxation stops, often at its first step in the second functional, once it is predicted to gain under 4 meV more in the first or 8 meV in the second, and that gain is counted. One that runs out of steps may have up to 50 meV left. The size correction (after Kumagai and Oba) uses a static permittivity taken as 11.1 to 14.3 by axis. In our DFT code's perturbation theory with r²SCAN a polar vibration is too near zero in frequency to fix the permittivity, and that vibration is taken as real and very soft.", "The remaining notes are on the crystal's structure and ground state.", "The gap in r²SCAN is typically 20 to 30% too narrow, by our tests."], "caution": "Some of these results are doubtful; see the notes after them.", "values": {"host_band_gap_eV": 4.59, "stable_charges": [1, -1], "further_charges_may_be_stable": true, "transition_levels": [{"charges": "+1/-1", "above_valence_band_eV": 3.24, "below_conduction_band_eV": 1.35}], "formation_energy_with_fermi_level_at_valence_band_top_eV": {"+1": -0.26, "0": 3.27, "-1": 6.23}, "formation_energy_with_fermi_level_in_mid_gap_eV": 2.04, "growth_for_these_energies": {"favours_the_defect": "most", "chemical_potentials_from_elements_at_0_K_eV": {"F": -3.39}, "in_equilibrium_with": ["elemental Te", "solid Sc₂Te₅O₁₃ from the Materials Project", "solid Sc₆TeO₁₂ (structure by analogy)"]}, "opposite_growth": {"chemical_potentials_from_elements_at_0_K_eV": {"F": -2.86}, "in_equilibrium_with": ["O₂ gas at 1000 K and 1 bar", "solid ScF₃ from the Materials Project", "solid TeO₂ from the Materials Project"], "adds_to_formation_energy_eV": 0.52}, "capture_of_a_carrier": {"charge_before": -1, "captures": "hole", "zero_phonon_line_eV": 2.95, "relaxation_energy_eV": 1.6, "mean_phonon_energy_meV": 43, "huang_rhys_factor": null, "classical_barrier_to_nonradiative_capture_eV": 0.29, "emission_peak_if_radiative_eV": 1.36, "emission_width_at_300_K_eV": 0.75}}, "structure": {"cell": {"a": 5.796, "b": 22.125, "c": 5.538}, "sites": [["Sc", "4c", 0.25, 0, 0.1776], ["Sc", "4d", 0.072, 0.25, 0.25], ["Te", "8e", 0.2067, 0.6076, 0.8046], ["O", "8e", 0.0455, 0.1606, 0.3508], ["O", "8e", 0.0561, 0.5505, 0.5948], ["O", "8e", 0.1367, 0.5608, 0.0749], ["F", "8e", 0.1849, 0.7315, 0.5019]], "relaxed_in": "r²SCAN", "starting_structure": "a measured one from the Crystallography Open Database"}, "ground_state": {"method": "r²SCAN", "program": "our DFT code", "energy_above_hull_meV_per_atom": 0, "magnetic_order": "none"}, "notes_on_the_results": {"notes": ["Aligned by the mean electrostatic potential, HSE06's valence-band top lies 0.50 eV below r²SCAN's, and its conduction-band bottom 0.38 eV above r²SCAN's, whose gap is 3.72 eV with the supercell's settings. These values leave out spin–orbit coupling, which narrows the ground state's gap by 0.02 eV. Unless it is said below, a deep level stays put while those edges move, so its depth changes by that edge's shift.", "The level (+1/−1) takes more than one electron at once (negative U), and there the charge 0 lies 0.29 eV higher.", "At a charge of +1, its 2 nearest Sc (at first 2.02 to 2.07 Å away) move about 0.25 Å outwards. At a charge of −1, its 2 nearest Sc (at first 2.02 to 2.07 Å away) move about 0.15 Å outwards.", "At a charge of −1 the defect can capture a hole from the valence-band top, which frees 2.95 eV. The atoms then move, by 11.0 amu^½ Å in mass-weighted distance, and give 1.60 eV to phonons, so the emission peaks at 1.36 eV. Of that relaxation, 0.19 eV is the correction for the cell's size, mostly for the ions' polarisation beyond it. The motion and its forces are only those within the cell. By the forces that set off that motion, the phonons' mean energy is 43 meV, and so the Huang–Rhys factor is 37. That makes the band 0.61 eV wide at half its height in the cold, and 0.75 eV at 300 K. The two states' parabolas cross 0.29 eV up, which is the classical barrier to capture without light. Any error in HSE06's gap passes into these energies. This capture is at the level (0/−1), 2.95 eV above the valence-band top and 1.64 eV below the conduction-band bottom. That isn't among the levels above, since the state at a charge of 0 misses being stable by 0.29 eV where it comes nearest. In that state, with one unpaired electron and 69% of the atoms' spin on two Sc, its 2 nearest Sc (at first 2.02 to 2.07 Å away) move by under 0.05 Å on average. Stiff modes rule the phonons' mean energy, and far softer ones the atoms' motion, so that Huang–Rhys factor can't be trusted. The hole is taken from its band's edge, though by this method it first traps itself in this crystal, by 0.59 eV, which would lower the zero-phonon line by as much. In our tests in GaN, this method's emission peaks were 0.15 to 0.9 eV too low.", "With the Fermi level at the conduction-band bottom, O on F's site and a distant vacancy of O together cost 3.6 eV less, so there this vacancy may turn into such a pair.", "F₂ and O₂ are taken as no richer than at 1000 K and 1 bar, and all else is at 0 K. With the Fermi level less than 0.26 eV above the valence-band top its energy is below zero, so it would form until it had pushed the Fermi level back.", "HSE06 often makes so wide a gap too narrow, by a few tenths of an eV or, in the widest, by over 2 eV, so levels may lie further from one edge or both than is given, and one just inside the true gap may be missed. The edges' error also passes into the formation energies of charged states, and of those with a shallow or localised carrier."]}, "run_times": {"this_property": ["Our DFT code, r²SCAN single point (48 atoms, 18 k-points): 24 s on 4 vCPUs (Intel Xeon).", "Our DFT code, HSE06 single point with band energies (48 atoms, 12 k-points, bands at 1 k-point): 3.4 min on 32 vCPUs (Intel Xeon).", "Our DFT code, r²SCAN single point with band energies (48 atoms, 30 k-points, bands at 4 k-points): 24 s on 16 vCPUs (Intel Xeon).", "Our DFT code, r²SCAN DFPT Γ-point phonons, permittivity and Born charges with their ground state (48 atoms, 18 k-points, further k-points of its own for the field's response): 3.6 min on 16 vCPUs (AMD EPYC).", "pydefect, finite-size charge corrections, 7 runs: 2 to 4 s each on 4 vCPUs (AMD EPYC), summing to 22 s.", "Its runs, timed or not, include those on the perfect crystal, and any on an element, but not those behind its hull of competing phases."]}}